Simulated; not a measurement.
{"formula": "C7H7NO4Se", "space_group": "P2_12_12_1", "property": "orbital make-up of the electronic states", "method": {"name": "r²SCAN+rVV10, with Löwdin's projections of the states", "program": "our DFT code", "known_error": "In our tests on 61 crystals, our DFT code and VASP agreed within 0.05 eV on a centre and 1 point on a share nine times in ten, but another choice of orbitals often changes a share by 10 to 60% of itself, and typically moves a centre by 0.1 eV, or by 0.3 for an early metal's d and 0.7 for a metal's p."}, "notes": ["Our DFT code projects the states on free atoms' orbitals, made orthogonal by Löwdin's method, and our own script averages over energy, so counts and shares are approximate.", "A shell's centre is the mean energy of the middle 80% of its filled states, over all its element's atoms, and its marks are the means around their 10% and 90% points. Its count includes its share of the bonds, so a formally empty shell has one too.", "Energies are from the valence-band top, and states are counted down to −12 eV. A shell may have gaps between its marks, so its centre is a mean and needn't be a level. Weight in a distant band can pull a mark far out, and the centre too.", "The shares of the highest filled and the lowest empty state are means over any states that are degenerate with them. Those within 0.3 eV can differ, since a flatter band nearby can outweigh that state.", "The rest of the states lies in shells that aren't named, such as most elements' outer s, or in no orbital, as between the atoms.", "These states are calculated without spin–orbit coupling, which would split Se 4p.", "The remaining notes are on the crystal's structure and ground state.", "In a crystal of molecules, the gap in r²SCAN+rVV10 was typically 35 to 45% narrower than by G₀W₀ in our tests."], "caution": "Some of these results are doubtful; see the notes after them.", "structure": {"cell": {"a": 4.841, "b": 9.572, "c": 17.025}, "sites": [["C", "4a", 0.0564, 0.1527, 0.3541], ["C", "4a", 0.0858, 0.4296, 0.4004], ["C", "4a", 0.1107, 0.891, 0.1541], ["C", "4a", 0.1285, 0.752, 0.1786], ["C", "4a", 0.1709, 0.2947, 0.7382], ["C", "4a", 0.2533, 0.1945, 0.4096], ["C", "4a", 0.2295, 0.6671, 0.932], ["H", "4a", 0.0131, 0.0998, 0.7635], ["H", "4a", 0.1006, 0.5125, 0.2067], ["H", "4a", 0.1258, 0.7414, 0.6848], ["H", "4a", 0.0748, 0.6346, 0.9742], ["H", "4a", 0.1081, 0.8841, 0.9331], ["H", "4a", 0.2077, 0.6762, 0.5541], ["H", "4a", 0.2513, 0.9698, 0.1767], ["O", "4a", 0.0527, 0.0187, 0.3329], ["O", "4a", 0.1212, 0.5924, 0.5283], ["O", "4a", 0.161, 0.4223, 0.7571], ["O", "4a", 0.1937, 0.1802, 0.0953], ["N", "4a", 0.005, 0.2039, 0.7733], ["Se", "4a", 0.1251, 0.6241, 0.4257]], "relaxed_in": "r²SCAN+rVV10", "starting_structure": "a measured one from the Crystallography Open Database"}, "values": {"filled_shells": {"C 2p": {"electrons_per_atom": 2.6, "centre_eV": -4.93, "lower_mark_eV": -9.6, "upper_mark_eV": -0.8}, "H 1s": {"electrons_per_atom": 0.5, "centre_eV": -6.65, "lower_mark_eV": -10.2, "upper_mark_eV": -3.5}, "O 2p": {"electrons_per_atom": 4.7, "centre_eV": -3.54, "lower_mark_eV": -7.5, "upper_mark_eV": -0.9}, "N 2p": {"electrons_per_atom": 4.1, "centre_eV": -5.51, "lower_mark_eV": -9.9, "upper_mark_eV": -1.1}, "Se 4p": {"electrons_per_atom": 2.5, "centre_eV": -4.84, "lower_mark_eV": -7.4, "upper_mark_eV": -1.5}}, "shares_within_0.3_eV_of_the_valence_band_top_percent": {"C 2p": 63, "O 2p": 28, "N 2p": 5, "Se 4p": 1, "the rest": 2}, "shares_within_0.3_eV_of_the_conduction_band_bottom_percent": {"C 2p": 77, "O 2p": 10, "N 2p": 7, "Se 4p": 1, "the rest": 5}, "shares_of_the_highest_filled_state_percent": {"C 2p": 68, "O 2p": 29, "N 2p": 1, "the rest": 2}, "shares_of_the_lowest_empty_state_percent": {"C 2p": 77, "O 2p": 10, "N 2p": 7, "Se 4p": 1, "the rest": 5}}, "ground_state": {"method": "r²SCAN+rVV10", "program": "our DFT code", "energy_above_hull_meV_per_atom": 258, "magnetic_order": "none"}, "notes_on_the_results": {"notes": ["What a shell has below the lowest energy that is counted, as in the 2s bands of N, O and F, is left out, so its count can be short. That limit may run through a band here, so the marks and centres of H 1s may depend on it."]}, "run_times": {"this_property": ["Our DFT code, r²SCAN+rVV10 single point with density of states (80 atoms, 45 k-points, 288-point k-mesh for the density of states): 17 min on 16 vCPUs (Intel Xeon)."]}}